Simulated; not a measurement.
{"material": "R-3m B₁₃C₂(01-12) on I4/m Nb₅Te₄(100)", "family": "joints between two conductors", "design": {"substrate": "Nb5Te4", "film": "B13C2", "fit": 1}, "method": "One abrupt interface between two stoichiometric slabs in vacuum, at 0 K, with the film strained to the substrate. Indices are on the axes of each space group's standard setting. Each crystal was relaxed beforehand in r²SCAN+rVV10 in VASP. The learned potential PET-MAD ranked its faces and endings, and with D3 chose the arrangement, and but for magnetic metals and some other magnets set the film's thinning and inner displacements and each slab's far face, which DFT holds as they are. r²SCAN+rVV10 in our DFT code (PAW, 480 eV, dipole correction) relaxed up to 6 Å on each side of the interface, and the same atoms of each slab alone, for up to three pairs of endings. The values are those of the pair with the highest work of separation less the cost of its two cuts, which is the potential's less what the bare slabs gain in DFT.", "check_against_measurements": {"summary": "The works were compared with published values for 30 pairs. The 6 pairs of solid elements, whose values rest on estimated surface energies, were 0.27 J/m² off (root mean square), but the 24 of a metal on a carbide, nitride or boride, mostly measured as liquid drops and then raised by 28% (the median by which the solid metals' calculated surface energies exceed their liquids' measured surface tensions), were 1.3 J/m² too high on average, and their differences hardly beat predicting none (1.15 against 1.26 J/m²). The work functions of 41 faces, nearly all of elements, were 0.31 eV off, and 0.11 eV too low on average. Works between other compounds, and the distance, are unchecked. About a fifth of the library was added after this comparison: most of its magnets, ordered alloys and semimetals, every crystal of over 24 atoms, and those with Pr, Nd or a noble gas.", "properties": {"work of separation": {"bar": "missed, with an error in a change of 1.18 J/m², against a bar of 0.45 and 1.44 for predicting no change", "least_change_taken_as_resolved": "1.45 J/m²"}, "contact potential": {"bar": "missed, with an error in a change of 0.41 eV, against a bar of 0.30 and 0.82 for predicting no change", "least_change_taken_as_resolved": "0.45 eV"}}}, "warnings": ["Nothing tests how far the two crystals would react in time, or whether this interface could be grown. Other faces, endings or oxygen contents can give very different values."], "caution": "Some of these results are doubtful; see the notes after them.", "substrate": {"formula": "Nb5Te4", "space_group": "I4/m", "lattice_lengths_A": [10.336, 10.336, 3.685], "face": "(100)", "cells_in_the_ending": 1, "outer_planes_before_relaxing": "Te, Nb at 1.0 Å, Nb at 1.7 Å, Te at 2.3 Å", "on_the_relaxed_bare_face": "each element's outermost atom lies at a depth of 0.0 Å for Te and 1.5 Å for Nb", "bare_work_function_eV": 4.08}, "film": {"formula": "B13C2", "space_group": "R-3m", "lattice_lengths_A": [5.644, 5.644, 12.078], "face": "(01-12)", "cells_in_the_ending": 1, "outer_planes_before_relaxing": "B₃, C at 0.6 Å, B₂ at 1.0 Å, B₃ at 1.5 Å", "on_the_relaxed_bare_face": "each element's outermost atom lies at a depth of 0.0 Å for B and 0.4 Å for C", "note": "The lattice lengths are the unstrained crystal's, and the bare levels the strained film's.", "bare_work_function_eV": 5.12}, "fit": "4 cells of B₁₃C₂(01-12) on 3 of Nb₅Te₄(100), with [01-1-1] along [010], in 114.3 Å² and 261 atoms; the film is strained by −0.2% and −2.1% in the plane and +0.8% along its normal", "values": {"work_of_separation_J_per_m2": 1.44, "shortest_distance_across_A": 2.15, "contact_potential_eV": 1.03}, "standard_errors": {}, "definitions": {"work_of_separation_J_per_m2": "The energy to part the interface into two relaxed slabs, with the film still strained.", "shortest_distance_across_A": "The shortest distance between an atom of the substrate and one of the film.", "contact_potential_eV": "The film's work function less the substrate's, on the bare faces that join."}, "search": ["the learned potential PET-MAD, with D3's dispersion, relaxed 48 placings of 3 pairs of endings, and has a work of separation of 1.76 J/m² for this one", "Nb₅Te₄ ends, before relaxing and in one cell of its face, in Te, Nb at 1.0 Å, Nb at 1.7 Å, Te at 2.3 Å", "B₁₃C₂ ends, before relaxing and in one cell of its face, in B₃, C at 0.6 Å, B₂ at 1.0 Å, B₃ at 1.5 Å"], "other_endings": ["in the same DFT with B₁₃C₂ ending in B₃, B₃ at 1.2 Å, C at 1.6 Å, B₂ at 2.1 Å, which ranks 0.61 J/m² behind: contact potential +1.09 eV and work of separation 1.17 J/m², with a bare work function of 5.17 eV for B₁₃C₂ and B–Te nearest across (its joined cell's furthest atom, of Nb, moved 2.29 Å; less sure, for a rearranged joined cell and the start of a reaction or of mixing)", "in the same DFT with B₁₃C₂ ending in C, B₂ at 0.4 Å, B₃ at 0.9 Å, B₂ at 1.4 Å, which ranks 0.80 J/m² behind: contact potential +1.87 eV and work of separation 0.88 J/m², with a bare work function of 5.96 eV for B₁₃C₂ and B–Nb nearest across (its joined cell's furthest atom, of B, moved 1.14 Å)"], "bonding": "shortest distance across 2.15 Å (C–Nb, the film's atom first); contacts within 1.17 times their covalent radii and 0.7 Å of both atoms' shortest: C–Nb 1.8 per nm² at 2.15–2.57 Å, B–Te 3.5 per nm² at 2.18–2.37 Å, C–Te 0.9 per nm² at 2.20 Å, B–Nb 10.5 per nm² at 2.22–2.58 Å", "structure": {"cell_A": [[0.0, 10.336, 0.0], [-11.054, 0.0, 0.0], [0.0, 0.0, 43.2]], "symbols": "Te Nb Nb Te Nb Te Nb Nb Te Te Nb Nb Te Nb Te Nb Nb Te Te Nb Nb Te Nb Te Nb Nb Te Te Nb Nb Te Nb Te Nb Nb Te Te Nb Nb Te Nb Te Nb Nb Te Te Nb Nb Te Nb Te Nb Nb Te Te Nb Nb Te Nb Te Nb Nb Te Te Nb Nb Te Nb Te Nb Nb Te Te Nb Nb Te Nb Te Nb Nb Te B B B C B B B B B B B C B B B B B B C B B B B B B B C B B B B B B C B B B B B B B C B B B B B B C B B B B B B B C B B B B B B C B B B B B B B C B B B B B B C B B B B B B B C B B B B B B C B B B B B B B C B B B B B B C B B B B B B B C B B B B B B C B B B B B B B C B B B B B B C B B B B B B B C B B B B B B C B B B B B B B C B B B B B B C B B B B B B B C B B B", "substrate_atoms": 81, "positions_from_the_learned_potential_A": [[-3.68, 9.51, 7.61], [-5.53, 0.83, 9.17], [-5.53, 8.68, 9.72], [-3.68, 2.81, 10.23], [-3.69, 0.0, 11.14], [-3.69, 7.38, 11.51], [-5.53, 1.94, 12.24], [-5.53, 9.05, 12.94], [-5.53, 4.55, 13.21], [-3.68, 0.63, 13.96], [-3.68, 6.4, 14.23], [-7.37, 3.22, 14.94], [-5.53, 8.12, 15.55], [-5.53, 5.17, 16.18], [-5.53, 2.22, 16.8], [-3.68, 7.11, 17.41], [-7.37, 3.93, 18.12], [-3.75, 9.69, 18.42], [-5.53, 5.82, 19.19], [-5.62, 1.22, 19.43], [-5.55, 8.44, 20.3], [-3.66, 2.84, 20.6], [-7.37, 0.13, 21.45], [-7.37, 7.8, 22.53], [-5.31, 1.95, 22.66], [-5.17, 9.61, 23.44], [-7.36, 3.65, 24.49], [-11.05, 9.51, 7.61], [-1.85, 0.83, 9.17], [-1.84, 8.68, 9.72], [-0.0, 2.81, 10.23], [-0.0, 0.0, 11.14], [-0.0, 7.38, 11.51], [-1.84, 1.94, 12.24], [-1.84, 9.05, 12.94], [-1.84, 4.55, 13.21], [-0.0, 0.63, 13.96], [-0.0, 6.4, 14.23], [-3.68, 3.22, 14.94], [-1.84, 8.12, 15.55], [-1.84, 5.17, 16.18], [-1.84, 2.22, 16.8], [-0.0, 7.11, 17.41], [-3.68, 3.93, 18.12], [-10.98, 9.68, 18.42], [-1.84, 5.79, 19.16], [-1.84, 1.13, 19.36], [-1.84, 8.42, 20.11], [-0.02, 2.85, 20.6], [-3.57, 0.05, 21.35], [-3.63, 7.6, 22.17], [-1.84, 2.16, 22.66], [-1.85, 0.01, 24.23], [-3.65, 4.19, 23.35], [-7.37, 9.51, 7.61], [-9.21, 0.83, 9.17], [-9.21, 8.68, 9.72], [-7.37, 2.81, 10.23], [-7.37, 0.0, 11.14], [-7.37, 7.38, 11.51], [-9.21, 1.94, 12.24], [-9.21, 9.05, 12.94], [-9.21, 4.55, 13.21], [-7.37, 0.63, 13.96], [-7.37, 6.4, 14.23], [-11.05, 3.22, 14.94], [-9.21, 8.12, 15.55], [-9.21, 5.17, 16.18], [-9.21, 2.22, 16.8], [-7.37, 7.11, 17.41], [-11.05, 3.93, 18.12], [-7.37, 9.66, 18.46], [-9.21, 5.82, 19.19], [-9.12, 1.22, 19.43], [-9.19, 8.45, 20.3], [-7.37, 3.0, 20.85], [-0.12, 0.05, 21.35], [-0.05, 7.61, 22.17], [-9.43, 1.95, 22.65], [-9.57, 9.62, 23.43], [-0.03, 4.2, 23.35], [-10.14, 9.31, 35.59], [-10.95, 0.36, 35.34], [-9.33, 0.36, 35.34], [-1.85, 8.5, 34.95], [-0.54, 9.22, 34.71], [-8.69, 9.22, 34.72], [-10.14, 1.43, 34.26], [-1.85, 2.06, 34.34], [-10.14, 3.1, 34.21], [-8.69, 0.42, 33.73], [-0.53, 0.42, 33.73], [-1.85, 1.11, 33.27], [-9.25, 9.23, 32.97], [-11.02, 9.23, 32.97], [-10.14, 0.46, 32.75], [-1.85, 1.9, 31.89], [-8.28, 8.6, 31.69], [-0.94, 8.61, 31.69], [-10.14, 1.2, 31.34], [-8.8, 1.92, 30.88], [-0.42, 1.94, 30.88], [-1.85, 9.58, 30.48], [-10.12, 0.1, 30.41], [-1.84, 0.97, 30.35], [-0.42, 8.62, 29.95], [-8.8, 8.62, 29.95], [-10.14, 9.35, 29.49], [-0.95, 1.95, 29.13], [-8.29, 1.95, 29.13], [-1.84, 8.65, 28.9], [-10.17, 10.11, 28.11], [-0.03, 1.32, 27.8], [-9.31, 1.33, 27.86], [-1.84, 9.37, 27.44], [-0.5, 10.12, 27.03], [-8.71, 10.16, 27.18], [-10.12, 2.25, 26.53], [-1.84, 8.31, 26.45], [-10.11, 9.12, 26.62], [-8.69, 1.3, 26.19], [-0.45, 1.28, 26.0], [-1.84, 1.89, 25.29], [-9.14, 10.09, 25.51], [-10.87, 10.07, 25.34], [-9.95, 1.2, 24.96], [-4.61, 9.31, 35.59], [-5.42, 0.36, 35.34], [-3.8, 0.36, 35.34], [-7.37, 8.5, 34.95], [-6.06, 9.22, 34.71], [-3.16, 9.22, 34.72], [-4.61, 1.43, 34.26], [-7.37, 2.06, 34.34], [-4.61, 3.1, 34.21], [-3.17, 0.42, 33.73], [-6.06, 0.42, 33.73], [-7.37, 1.11, 33.27], [-3.72, 9.23, 32.97], [-5.5, 9.23, 32.97], [-4.61, 0.46, 32.75], [-7.37, 1.9, 31.89], [-2.75, 8.6, 31.69], [-6.47, 8.61, 31.69], [-4.61, 1.2, 31.34], [-3.27, 1.92, 30.88], [-5.95, 1.94, 30.88], [-7.38, 9.58, 30.48], [-4.59, 0.1, 30.41], [-7.36, 0.97, 30.35], [-5.94, 8.62, 29.95], [-3.27, 8.62, 29.95], [-4.6, 9.34, 29.49], [-6.44, 1.96, 29.13], [-2.73, 1.94, 29.13], [-7.37, 8.65, 28.94], [-4.57, 10.1, 28.11], [-5.42, 1.33, 27.86], [-3.65, 1.31, 27.79], [-7.37, 9.48, 27.61], [-6.03, 10.16, 27.18], [-3.19, 10.11, 27.02], [-4.62, 2.25, 26.53], [-7.36, 8.59, 26.46], [-4.63, 9.12, 26.62], [-3.23, 1.28, 25.99], [-6.05, 1.3, 26.19], [-7.37, 2.08, 26.07], [-3.88, 10.07, 25.34], [-5.6, 10.09, 25.51], [-4.79, 1.2, 24.96], [-10.14, 4.14, 35.59], [-10.95, 5.53, 35.34], [-9.33, 5.53, 35.34], [-1.85, 3.33, 34.95], [-0.54, 4.05, 34.71], [-8.69, 4.05, 34.72], [-10.14, 6.6, 34.26], [-1.85, 7.23, 34.34], [-10.14, 8.27, 34.21], [-8.69, 5.59, 33.73], [-0.53, 5.59, 33.73], [-1.85, 6.27, 33.27], [-9.25, 4.06, 32.97], [-11.02, 4.06, 32.97], [-10.14, 5.63, 32.75], [-1.85, 7.07, 31.89], [-8.28, 3.44, 31.69], [-0.94, 3.44, 31.69], [-10.14, 6.36, 31.34], [-8.8, 7.09, 30.88], [-0.42, 7.1, 30.88], [-1.85, 4.41, 30.48], [-10.12, 5.27, 30.41], [-1.84, 6.14, 30.35], [-0.42, 3.46, 29.95], [-8.8, 3.45, 29.95], [-10.13, 4.17, 29.49], [-0.95, 7.11, 29.13], [-8.28, 7.11, 29.16], [-1.84, 3.46, 28.87], [-10.17, 4.89, 28.07], [-0.03, 6.41, 27.82], [-9.29, 6.47, 27.93], [-1.84, 4.02, 27.3], [-0.49, 4.85, 26.98], [-8.69, 4.97, 27.19], [-10.15, 7.42, 26.65], [-1.85, 2.92, 26.31], [-10.05, 3.95, 26.57], [-8.66, 6.51, 26.24], [-0.48, 6.42, 26.03], [-1.84, 7.09, 25.75], [-9.08, 4.99, 25.5], [-10.82, 4.94, 25.35], [-10.0, 6.44, 25.23], [-4.61, 4.14, 35.59], [-5.42, 5.53, 35.34], [-3.8, 5.53, 35.34], [-7.37, 3.33, 34.95], [-6.06, 4.05, 34.71], [-3.16, 4.05, 34.72], [-4.61, 6.6, 34.26], [-7.37, 7.23, 34.34], [-4.61, 8.27, 34.21], [-3.17, 5.59, 33.73], [-6.06, 5.59, 33.73], [-7.37, 6.27, 33.27], [-3.72, 4.06, 32.97], [-5.5, 4.06, 32.97], [-4.61, 5.63, 32.75], [-7.37, 7.07, 31.89], [-2.75, 3.44, 31.69], [-6.47, 3.44, 31.69], [-4.61, 6.36, 31.34], [-3.27, 7.09, 30.88], [-5.95, 7.1, 30.88], [-7.38, 4.41, 30.48], [-4.59, 5.27, 30.41], [-7.36, 6.14, 30.35], [-5.94, 3.46, 29.95], [-3.27, 3.45, 29.95], [-4.61, 4.17, 29.49], [-6.46, 7.12, 29.16], [-2.74, 7.1, 29.12], [-7.37, 3.51, 29.0], [-4.57, 4.89, 28.07], [-5.45, 6.46, 27.93], [-3.66, 6.4, 27.82], [-7.37, 4.34, 27.68], [-6.05, 4.97, 27.19], [-3.19, 4.85, 26.97], [-4.59, 7.41, 26.65], [-7.37, 2.94, 27.27], [-4.69, 3.95, 26.58], [-3.2, 6.41, 26.03], [-6.07, 6.51, 26.24], [-7.37, 7.23, 26.01], [-3.92, 4.93, 25.35], [-5.65, 4.99, 25.5], [-4.73, 6.44, 25.23]], "relaxed_positions_A": [[-3.68, 9.51, 7.61], [-5.53, 0.83, 9.17], [-5.53, 8.68, 9.72], [-3.68, 2.81, 10.23], [-3.69, 0.0, 11.14], [-3.69, 7.38, 11.51], [-5.53, 1.94, 12.24], [-5.53, 9.05, 12.94], [-5.53, 4.55, 13.21], [-3.68, 0.63, 13.96], [-3.68, 6.4, 14.23], [-7.37, 3.22, 14.94], [-5.53, 8.12, 15.55], [-5.53, 5.17, 16.18], [-5.53, 2.22, 16.8], [-3.68, 7.11, 17.41], [-7.37, 3.93, 18.12], [-3.75, 9.67, 18.43], [-5.53, 5.82, 19.19], [-5.61, 1.24, 19.43], [-5.53, 8.41, 20.27], [-3.65, 2.85, 20.6], [-7.37, 0.13, 21.4], [-7.37, 7.77, 22.42], [-5.34, 1.93, 22.65], [-5.21, 9.69, 23.35], [-7.37, 3.59, 24.54], [-11.05, 9.51, 7.61], [-1.85, 0.83, 9.17], [-1.84, 8.68, 9.72], [-0.0, 2.81, 10.23], [-0.0, 0.0, 11.14], [-0.0, 7.38, 11.51], [-1.84, 1.94, 12.24], [-1.84, 9.05, 12.94], [-1.84, 4.55, 13.21], [0.0, 0.63, 13.96], [0.0, 6.4, 14.23], [-3.68, 3.22, 14.94], [-1.84, 8.12, 15.55], [-1.84, 5.17, 16.18], [-1.84, 2.22, 16.8], [0.0, 7.11, 17.41], [-3.68, 3.93, 18.12], [-10.99, 9.67, 18.43], [-1.84, 5.79, 19.17], [-1.84, 1.14, 19.36], [-1.84, 8.38, 20.13], [-0.04, 2.85, 20.6], [-3.56, 0.06, 21.33], [-3.63, 7.63, 22.2], [-1.84, 2.07, 22.76], [-1.84, -0.08, 24.25], [-3.66, 4.2, 23.32], [-7.37, 9.51, 7.61], [-9.21, 0.83, 9.17], [-9.21, 8.68, 9.72], [-7.37, 2.81, 10.23], [-7.37, 0.0, 11.14], [-7.37, 7.38, 11.51], [-9.21, 1.94, 12.24], [-9.21, 9.05, 12.94], [-9.21, 4.55, 13.21], [-7.37, 0.63, 13.96], [-7.37, 6.4, 14.23], [-11.05, 3.22, 14.94], [-9.21, 8.12, 15.55], [-9.21, 5.17, 16.18], [-9.21, 2.22, 16.8], [-7.37, 7.11, 17.41], [-11.05, 3.93, 18.12], [-7.37, 9.65, 18.49], [-9.21, 5.82, 19.19], [-9.13, 1.24, 19.43], [-9.21, 8.41, 20.27], [-7.37, 3.02, 20.85], [-0.12, 0.06, 21.33], [-0.06, 7.63, 22.2], [-9.4, 1.93, 22.65], [-9.53, 9.69, 23.35], [-0.02, 4.2, 23.32], [-10.14, 9.23, 35.6], [-10.95, 0.28, 35.35], [-9.33, 0.29, 35.35], [-1.85, 8.42, 34.96], [-0.54, 9.14, 34.73], [-8.69, 9.14, 34.73], [-10.14, 1.35, 34.27], [-1.85, 1.99, 34.36], [-10.14, 3.02, 34.22], [-8.69, 0.34, 33.74], [-0.53, 0.34, 33.74], [-1.85, 1.03, 33.28], [-9.25, 9.15, 32.98], [-11.02, 9.16, 32.98], [-10.14, 0.38, 32.76], [-1.84, 1.82, 31.9], [-8.27, 8.53, 31.7], [-0.94, 8.53, 31.7], [-10.14, 1.12, 31.36], [-8.8, 1.85, 30.89], [-0.42, 1.86, 30.89], [-1.85, 9.5, 30.49], [-10.12, 0.02, 30.42], [-1.84, 0.89, 30.36], [-0.42, 8.55, 29.97], [-8.8, 8.54, 29.96], [-10.13, 9.27, 29.5], [-0.95, 1.86, 29.14], [-8.29, 1.88, 29.13], [-1.84, 8.58, 28.92], [-10.16, 10.01, 28.11], [-0.02, 1.21, 27.81], [-9.28, 1.23, 27.86], [-1.84, 9.26, 27.43], [-0.5, 10.02, 27.03], [-8.68, 10.01, 27.16], [-10.1, 2.17, 26.55], [-1.84, 8.22, 26.41], [-10.12, 9.05, 26.65], [-8.68, 1.22, 26.21], [-0.42, 1.17, 26.0], [-1.84, 1.79, 25.31], [-9.03, 9.97, 25.5], [-10.83, 9.96, 25.33], [-9.91, 1.14, 25.0], [-4.61, 9.23, 35.6], [-5.42, 0.28, 35.35], [-3.8, 0.29, 35.35], [-7.37, 8.42, 34.96], [-6.06, 9.14, 34.73], [-3.16, 9.14, 34.73], [-4.61, 1.35, 34.27], [-7.37, 1.99, 34.36], [-4.61, 3.02, 34.22], [-3.17, 0.34, 33.74], [-6.05, 0.34, 33.74], [-7.37, 1.03, 33.28], [-3.72, 9.15, 32.98], [-5.49, 9.16, 32.98], [-4.61, 0.38, 32.76], [-7.37, 1.82, 31.9], [-2.75, 8.53, 31.7], [-6.47, 8.53, 31.7], [-4.61, 1.12, 31.36], [-3.27, 1.85, 30.89], [-5.94, 1.86, 30.89], [-7.38, 9.5, 30.49], [-4.59, 0.02, 30.42], [-7.36, 0.89, 30.36], [-5.94, 8.55, 29.97], [-3.27, 8.54, 29.96], [-4.6, 9.27, 29.5], [-6.45, 1.89, 29.13], [-2.73, 1.86, 29.13], [-7.37, 8.52, 28.93], [-4.57, 10.01, 28.11], [-5.45, 1.23, 27.87], [-3.66, 1.21, 27.81], [-7.37, 9.24, 27.53], [-6.05, 10.01, 27.16], [-3.19, 10.02, 27.03], [-4.63, 2.17, 26.55], [-7.37, 8.95, 25.78], [-4.62, 9.05, 26.65], [-3.26, 1.17, 26.0], [-6.06, 1.22, 26.21], [-7.37, 2.03, 26.09], [-3.91, 9.96, 25.33], [-5.71, 9.97, 25.5], [-4.83, 1.14, 25.0], [-10.14, 4.07, 35.6], [-10.95, 5.45, 35.35], [-9.33, 5.45, 35.35], [-1.85, 3.25, 34.96], [-0.54, 3.97, 34.73], [-8.69, 3.97, 34.73], [-10.14, 6.52, 34.27], [-1.85, 7.15, 34.36], [-10.14, 8.19, 34.22], [-8.69, 5.51, 33.74], [-0.53, 5.51, 33.74], [-1.85, 6.2, 33.28], [-9.25, 3.99, 32.98], [-11.02, 3.99, 32.98], [-10.14, 5.55, 32.76], [-1.84, 6.99, 31.9], [-8.27, 3.36, 31.7], [-0.94, 3.36, 31.7], [-10.14, 6.29, 31.36], [-8.8, 7.02, 30.89], [-0.42, 7.03, 30.89], [-1.85, 4.33, 30.49], [-10.12, 5.19, 30.42], [-1.84, 6.06, 30.36], [-0.42, 3.38, 29.97], [-8.8, 3.37, 29.96], [-10.13, 4.1, 29.5], [-0.95, 7.03, 29.15], [-8.28, 7.03, 29.18], [-1.84, 3.38, 28.89], [-10.16, 4.83, 28.08], [-0.03, 6.35, 27.85], [-9.28, 6.4, 27.96], [-1.84, 3.96, 27.31], [-0.5, 4.8, 26.98], [-8.66, 4.92, 27.21], [-10.15, 7.37, 26.69], [-1.84, 2.88, 26.29], [-10.04, 3.89, 26.59], [-8.62, 6.56, 26.3], [-0.49, 6.36, 26.07], [-1.84, 7.03, 25.64], [-9.03, 4.95, 25.54], [-10.78, 4.89, 25.37], [-9.99, 6.37, 25.33], [-4.61, 4.07, 35.6], [-5.42, 5.45, 35.35], [-3.8, 5.45, 35.35], [-7.37, 3.25, 34.96], [-6.06, 3.97, 34.73], [-3.16, 3.97, 34.73], [-4.61, 6.52, 34.27], [-7.37, 7.15, 34.36], [-4.61, 8.19, 34.22], [-3.17, 5.51, 33.74], [-6.05, 5.51, 33.74], [-7.37, 6.2, 33.28], [-3.72, 3.99, 32.98], [-5.49, 3.99, 32.98], [-4.61, 5.55, 32.76], [-7.37, 6.99, 31.9], [-2.75, 3.36, 31.7], [-6.47, 3.36, 31.7], [-4.61, 6.29, 31.36], [-3.27, 7.02, 30.89], [-5.94, 7.03, 30.89], [-7.38, 4.33, 30.49], [-4.59, 5.19, 30.42], [-7.36, 6.06, 30.36], [-5.94, 3.38, 29.97], [-3.27, 3.37, 29.96], [-4.6, 4.1, 29.5], [-6.45, 7.04, 29.18], [-2.73, 7.02, 29.15], [-7.37, 3.46, 29.04], [-4.58, 4.83, 28.08], [-5.45, 6.4, 27.96], [-3.65, 6.35, 27.85], [-7.37, 4.24, 27.68], [-6.08, 4.92, 27.21], [-3.19, 4.8, 26.98], [-4.58, 7.37, 26.69], [-7.37, 2.78, 27.4], [-4.7, 3.89, 26.59], [-3.19, 6.36, 26.06], [-6.12, 6.56, 26.3], [-7.37, 7.46, 26.07], [-3.95, 4.89, 25.37], [-5.7, 4.95, 25.54], [-4.75, 6.37, 25.33]], "largest_force_eV_per_A": 0.21}, "notes_on_the_results": {"warnings": ["The joined cell has rearranged, moving an atom of Te in Nb₅Te₄ by 3.7 Å, and another search could end elsewhere.", "The crystals have begun to react or mix, and the values include that. These atoms have lost at least half of their shortest bonds to their own crystal, and are bonded to the other: 1 Te of Nb₅Te₄ (from Nb to C) and 2 Te of Nb₅Te₄ (from Nb to B)."]}, "run_times": ["structure search with the learned potential PET-MAD and D3 (261 atoms): 767 s on 16 vCPUs (Intel Xeon).", "r²SCAN+rVV10 relaxation of a slab in our DFT code, 9 runs (81 to 261 atoms): 189 to 3,837 s each on 16 vCPUs (AMD EPYC, Intel Xeon).", "r²SCAN+rVV10 single point of a slab in our DFT code, 3 runs (261 atoms): 243 to 393 s each on 60 vCPUs (AMD EPYC).", "r²SCAN+rVV10 single point of a slab in our DFT code, 4 runs (81 to 180 atoms): 91 to 183 s each on 16 vCPUs (AMD EPYC, Intel Xeon)."]}